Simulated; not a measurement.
{"material": "amorphous Zn₃₆Sn₃₀Ga₂₉In₅ oxide", "nominal_atomic_percent": {"Ga": 11.74, "In": 2.02, "O": 59.51, "Sn": 12.15, "Zn": 14.57}, "how_its_cells_were_made": "The learned potential PET-MAD-S 1.6 cooled 6 melts of about 102 atoms (starting temperature 3400 to 3900 K) at 75 to 85 K/ps, with its pressure corrected to DFT's, to 45% of their starting temperature, and then to 300 K in a few ps. VASP, in r²SCAN+rVV10 without spin, then relaxed each glass's atoms and volume at 0 K. Springs kept the hot anions from pairing. So fast a quench leaves more disorder than a real glass has, and the composition may really crystallise or unmix.", "cell": "Number 3 of 6. One cell's values scatter about the glass's.", "atoms_in_the_cell": {"Ga": 12, "In": 2, "O": 60, "Sn": 12, "Zn": 15}, "structure": {"method": "A learned potential's quench, last relaxed in r²SCAN+rVV10 by our DFT code.", "cubic_cell_side_angstrom": 10.713, "positions_angstrom": {"Ga": [[1.71, 5.14, 0.36], [8.34, 9.58, 5.88], [6.56, 5.84, 2.47], [1.97, 2.65, 9.62], [3.2, 6.1, 2.77], [8.04, 0.06, 2.78], [3.87, 0.93, 1.17], [0.59, 5.15, 8.11], [9.31, 7.9, 8.3], [0.58, 5.28, 3.88], [4.6, 9.02, 2.33], [7.62, 5.43, 9.4]], "In": [[5.0, 3.54, 7.91], [8.69, 4.86, 6.28]], "O": [[6.91, 9.79, 10.34], [5.22, 2.06, 0.45], [6.54, 6.8, 10.16], [8.24, 6.21, 7.88], [9.86, 3.94, 7.95], [10.05, 8.97, 6.55], [6.59, 10.65, 5.71], [3.2, 2.36, 8.21], [3.13, 7.87, 2.5], [8.79, 9.31, 1.8], [3.95, 3.79, 5.87], [6.47, 4.2, 1.59], [5.07, 6.18, 5.56], [2.47, 7.61, 6.51], [10.05, 4.2, 2.71], [4.64, 8.97, 4.44], [0.31, 6.29, 0.24], [4.37, 9.91, 0.72], [1.05, 9.55, 0.82], [6.75, 3.87, 6.57], [5.9, 7.62, 1.99], [4.72, 9.57, 7.94], [1.78, 5.02, 2.24], [7.34, 5.02, 4.07], [8.55, 4.29, 10.56], [5.77, 1.61, 7.7], [5.96, 2.28, 4.48], [10.08, 6.0, 5.16], [2.27, 6.15, 4.44], [2.5, 1.07, 10.53], [0.77, 1.39, 6.07], [4.15, 5.47, 8.03], [1.55, 4.65, 6.65], [10.69, 7.23, 2.86], [3.75, 7.77, 9.74], [3.59, 0.89, 5.67], [7.85, 9.06, 7.76], [7.79, 8.06, 4.95], [6.22, 10.41, 2.81], [9.04, 7.7, 10.29], [0.4, 1.14, 2.76], [2.06, 10.18, 8.08], [0.78, 3.31, 0.44], [0.41, 1.71, 9.07], [1.28, 9.41, 4.59], [8.26, 1.68, 9.95], [1.2, 3.48, 4.29], [8.9, 0.05, 4.43], [3.13, 2.52, 2.02], [9.99, 9.85, 9.27], [4.76, 5.15, 3.11], [3.64, 5.28, 0.59], [1.88, 4.53, 9.32], [0.19, 6.92, 8.06], [8.21, 6.57, 1.93], [3.56, 0.07, 2.91], [8.84, 2.83, 5.27], [8.62, 1.0, 7.31], [6.05, 4.35, 9.54], [8.07, 1.86, 2.14]], "Sn": [[3.18, 5.72, 6.25], [7.11, 2.67, 0.52], [3.95, 0.6, 7.58], [7.19, 1.82, 6.14], [7.43, 8.17, 0.74], [4.7, 6.07, 9.83], [1.03, 10.59, 9.8], [5.05, 0.3, 4.37], [1.2, 2.91, 2.38], [5.6, 4.31, 4.83], [8.16, 10.63, 8.98], [10.48, 8.07, 1.07]], "Zn": [[2.78, 8.29, 4.53], [9.82, 2.97, 9.88], [3.06, 8.4, 8.1], [10.3, 1.41, 4.52], [8.41, 3.36, 3.38], [5.96, 7.8, 5.16], [2.22, 2.74, 5.78], [0.91, 10.19, 6.31], [0.46, 7.44, 6.09], [9.04, 7.3, 3.78], [5.06, 9.33, 9.81], [4.53, 3.72, 1.54], [9.56, 5.3, 1.22], [1.6, 10.36, 2.97], [10.25, 2.13, 7.28]]}}, "density": {"method": "The volume that VASP's r²SCAN+rVV10 gave after the learned potential's quench.", "known_error": "It was 4% from the measured density (root mean square) in 45 oxide glasses and dense films.", "g_per_cm3": 5.98}, "thermal_conductivity": {"method": "Calculated by the harmonic theory of Allen and Feldman, in r²SCAN+rVV10 without spin, by our plane-wave PAW DFT code. That relaxed the cell's atoms again at its volume, to 0.003 eV/Å, and found its force constants by perturbation theory, at 500 eV and Γ. They were interpolated to 4×4×4 wavevectors, with the long-ranged forces of the Born charges. A mode's diffusivity sums its couplings to the others by the heat flux, and we gave that sum's delta function a Gaussian's standard deviation of 1 meV, which is four spacings of the lower half of the modes. The modes have Bose–Einstein statistics, and the structure is frozen at every temperature. Anharmonicity, the long free paths of sound waves, any electrons' heat and a film's interfaces are left out.", "known_error": "It usually reads low, and it failed its check on films. For about 55 bulk oxide glasses at room temperature, it gave a median 0.8 of the measured value, and 0.65 to 1.1 for eight in ten. About a quarter of those were measured as diffusivities, which we multiplied by our own heat capacities. For 19 oxide and nitride films the median was 0.8 too, but that range was 0.5 to 1.6, and it predicted the changes between one laboratory's films no better than assuming none. In–Zn and In–Ga–Zn oxides read 0.45 to 0.75, and no oxide of Hf or Zr could be checked. Other temperatures are nearly unchecked, and the cold values can be much lower still, as Si₃N₄'s was at 100 K.", "at_300_k_w_per_m_k": 0.805, "along_x_y_and_z_at_300_k_w_per_m_k": [0.774, 0.844, 0.796], "by_temperature_w_per_m_k": {"100 K": 0.447, "150 K": 0.591, "200 K": 0.689, "250 K": 0.757, "300 K": 0.805, "400 K": 0.863, "500 K": 0.895, "600 K": 0.913}}, "dielectric_response": {"method": "Perturbation theory in r²SCAN+rVV10 by our DFT code, on a shifted 2×2×2 mesh, with the ions' part from the harmonic modes at Γ. One soft mode can dominate that part in a cell.", "known_error": "These weren't themselves checked against measurements. In 356 oxide cells both constants were a median 2% above those of a method in VASP, whose static constant erred by about 25% against measured oxides. That one was 1.6 to 1.8 times too high for five of nine films with much La or Zr, and only 0.4 to 0.6 of the four highest measured constants, those of Nb₂O₅, SrTa₂O₆, LaLuO₃ and a bismuth borate.", "electronic_dielectric_constant": 4.1, "static_dielectric_constant": 14.3, "mean_born_charges_e": {"Ga": 3.09, "In": 3.3, "O": -2.05, "Sn": 3.91, "Zn": 2.15}}, "run_times": ["r²SCAN+rVV10 relaxation, perturbation theory with a field and Allen–Feldman sums in our DFT code (101 atoms): 735 s on 16 vCPUs (AMD EPYC)."]}